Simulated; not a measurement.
{"material": "rutile TiO₂, as a (100) film strained 50% of the way to the lattice of RuO₂", "wanted": "its permittivity, soft modes and gap, as a capacitor's dielectric", "series": ["rutile TiO₂, as a (hkl) film strained 50% of the way to the lattice of RuO₂: the film's plane changes", "rutile TiO₂, as a (100) film strained towards the lattice of RuO₂: the share of the misfit changes", "rutile TiO₂, as a (100) film strained 50% of the way to the lattice of an electrode: the electrode changes"], "method": "Plane-wave PAW DFT in VASP 6.6.1 (a patched build, r10), at 0 K and without spin, in a neutral periodic cell, Ti₈O₁₆. It has a cutoff of 600 eV, mostly the GW potentials, a correction for Pulay stress, and 16 k-points, moved a quarter of a step off Γ. The learned potential PET-MAD searched for distortions from 33 shaken starts, and PBEsol relaxed its lowest minimum. As that was polar, PBEsol also relaxed three starts with rutile's vibration at (½, ½, ¼) in place of the polar shift, of which none ended clearly lower. Since a modulated form came close, r²SCAN+rVV10 and the LDA relaxed it too, and it ended no more than 0.2 meV per formula unit lower. Each functional relaxed the atoms and the lattice itself, and went on downhill wherever a vibration at Γ was unstable, alone or with a strain, whose stiffness was taken from the learned potential. So only distortions with this cell's period were tried. The film is a bulk cell with no surfaces, which can stretch and shear out of its plane. Its strain is counted from the stress-free cell's lattice in the same functional, made tetragonal at its own volume, and is positive in tension. The electrode gives only its lattice, which is relaxed in that functional without spin. The misfit is between the two crystals' lattices, each averaged to its ideal phase's symmetry. Force constants are by central differences: along all 69 directions in PBEsol, and along the soft and polar ones (14 in r²SCAN+rVV10 and 22 in the LDA) in the others, with PBEsol's between the rest. Optical permittivities and Born charges are by perturbation theory, which VASP doesn't have for meta-GGAs. So each permittivity that is labelled r²SCAN+rVV10 has that functional's structure and forces, but PBEsol's optical part and Born charges on that structure. For fields of 1 MV/cm, the atoms are relaxed at fixed strain under the field's forces on their zero-field Born charges, with the symmetry that the field leaves. Gaps are on a finer mesh through Γ. A hybrid's is for the r²SCAN+rVV10 structure, as PBEsol's gap there plus the hybrid's change from it on a coarse mesh. The dielectric-dependent hybrid is PBE0 with its share of exact exchange set to 1 over PBEsol's mean optical permittivity there.", "definitions": "Permittivities are relative and at fixed strain, for one domain with classical ions at 0 K, and have no part from moving walls, hopping defects or carriers. a, b and c are the conventional axes of the ideal rutile structure, as this cell deforms them. Where it shears them, values along a, b and c are along the three perpendicular directions that lie nearest to them. A mean is a third of the trace. A numerical range is for every force constant being 0.1 eV/Å² stiffer or softer, and a permittivity is given as over a value where a direction that carries a dipole is too flat to resolve. The permittivity between two fields is the change in electric displacement over the change in field, each applied to the relaxed cell. An axis's soft mode is the lowest transverse vibration that gives at least a tenth of the ions' permittivity along it, or else the one that gives most. Where several give about a tenth, a slight change in the forces can change which that is. Even with no strain, a film's plane can split equal vibrations, and so their share. A negative frequency is an imaginary one. A polar distortion is one that allows a polarisation which the ions on their ideal sites wouldn't, and may be only a dopant's off-centring. Shifts are from the nearest ideal sites, less the anions' mean shift. Their polarisation has no part from the electrons, and includes that of the atoms that move around a dopant or vacancy, which isn't ferroelectricity. Space groups hold within 0.012 Å, and coordinations are Hoppe's effective ones. A cell's framework is the bonds of the cations on Ti's sites, up to 1.3 times each one's mean length. The cell counts as its phase while it keeps most of the ideal framework's bonds, gains few others, and keeps roughly its shape, so it may be tilted, distorted, or rebuilt around a dopant.", "known_errors": ["Against measurements, where the first method is judged by marks that were set beforehand. In these checks alone, a cell with any polar distortion counts as having a 1/ε of 0, since none of the measured crystals is ferroelectric.", "1/ε of rutile, anatase, SnO₂ and GeO₂ at room temperature, in r²SCAN+rVV10, PBEsol and the LDA: 7 values are off by a mean 27%, 31% and 21%, or with signs −23%, −31% and −19% (mark 20%). That misses.", "1/ε of rutile, titanates and BaZrO₃ under 50 K, in r²SCAN+rVV10, PBEsol and the LDA: 6 values are off by a mean 32%, 49% and 31%, or with signs −27%, −49% and −2.7% (mark 20%). That misses.", "1/ε between undoped oxides or their axes, in r²SCAN+rVV10, PBEsol and the LDA: 20 changes are off by 23%, 24% and 26% of their mean size (mark 50%); the sign is right in 20, 20 and 20 of 20 (mark 80%). That passes. Scored again afterwards, with each polar cell's own permittivity: 20 changes are off by 24%, 26% and 26% of their mean size; the sign is right in 20, 19 and 20 of 20.", "Anatase's soft mode under strain, with no measurement on strained rutile, in r²SCAN+rVV10, PBEsol and the LDA: 3 changes are off by 113%, 121% and 62% of their mean size (mark 50%); the sign is right in 3, 3 and 3 of 3 (mark 100%). That misses.", "SrTiO₃'s permittivity between ±1 MV/cm at room temperature, from a fit that is probably extrapolated, and which of two directions in rutile a field lowers more, in r²SCAN+rVV10, PBEsol and the LDA: 1 value is off by 39%, 54% and 17%, or with signs 39%, 54% and 17% (mark 30%); the sign is right in 1, 1 and 1 of 1 (mark 100%). That misses.", "Undoped oxides' soft modes at room temperature, in r²SCAN+rVV10, PBEsol and the LDA: 11 values are off by a mean 17%, 27% and 15%, or with signs −14%, −27% and −9% (mark 15%). That misses.", "Lattice constants from rutile to RuO₂, IrO₂ and SnO₂, in r²SCAN+rVV10, PBEsol and the LDA: 6 changes are off by 10%, 17% and 16% of their mean size (mark 20%); the sign is right in 6, 6 and 6 of 6 (mark 100%). That passes.", "Undoped oxides' lattice constants at room temperature, in r²SCAN+rVV10, PBEsol and the LDA: 12 values are off by a mean 0.2%, 0.3% and 1.2%, or with signs −0.2%, −0.3% and −1.2% (mark 0.5%). That passes.", "Undoped oxides' optical permittivity, which for the first method is PBEsol's on its structure, in r²SCAN+rVV10, PBEsol and the LDA: 7 values are off by a mean 15%, 16% and 15%, or with signs 15%, 16% and 15% (mark 10%). That misses.", "Undoped oxides' gaps, mostly optical ones, in HSE06, the dielectric-dependent hybrid, r²SCAN+rVV10, PBEsol and the LDA: 18 values are off by a mean 8%, 6%, 29%, 42% and 40%, or with signs −2.6%, 3.0%, −29%, −42% and −40% (mark 10%); 11 changes are off by 38%, 20%, 38%, 48% and 43% of their mean size (mark 50%); the sign is right in 10, 11, 10, 9 and 10 of 11 (mark 80%). That passes.", "Undoped rutile TiO₂ is much too soft here. Its permittivity in r²SCAN+rVV10 is about 270 along a and 440 along c, against a measured 90 and 167 at room temperature, and 115 and 251 at 4 K (Samara and Peercy). So it probably turns polar too readily with strain or dopants. In PBEsol even the stress-free crystal distorts, by its vibration at (½, ½, ¼), which the real one doesn't.", "A ferroelectric cell's permittivity is that of one frozen domain. So a dopant or strain that makes it more polar can lower it here, and yet raise it at room temperature, by bringing the Curie point nearer. No such permittivity has a check against measurements.", "A finer k-mesh moved a soft mode's force constant by up to 0.1 eV/Å² in rutile, anatase and SrTiO₃, which is about 3% of a permittivity of 100, and 30% of one of 1,000. Equivalent axes can differ by as much. Four cases were repeated whole on finer meshes, which moved their gaps by under 1%.", "In the first 63 repeats in Quantum ESPRESSO, with other potentials, PBEsol's 1/ε differed by a median 3%. Soft crystals differed more: KTaO₃'s permittivity was about 330 here and 2,500 there, and BaO's 109 and 75.", "The learned potential slightly favours polar forms. Of the first 135 cells that were searched again from another seed, two ended lower, by 1 and 4 meV per formula unit. "], "doubts": ["Some of these results are doubtful; see the notes after them."], "static_permittivity_normal_to_the_film": {"r²SCAN+rVV10": 287, "PBEsol": 183, "LDA": 294}, "static_permittivity_along_a_b_c": {"r²SCAN+rVV10": [287, 257, 398], "PBEsol": [183, 162, 157], "LDA": [294, 258, 1120]}, "mean_static_permittivity": {"r²SCAN+rVV10": 314, "PBEsol": 167, "LDA": 560}, "optical_permittivity_along_a_b_c": {"PBEsol on the r²SCAN+rVV10 structure": [7.61, 7.54, 8.63], "PBEsol": [7.42, 7.33, 8.26], "LDA": [7.69, 7.63, 8.82]}, "normal to the film": {"static_permittivity's_numerical_range": {"r²SCAN+rVV10": [267, 311], "PBEsol": [174, 193], "LDA": [273, 318]}, "permittivity_between_fields_of_±1_MV_per_cm": {"r²SCAN+rVV10": 305, "PBEsol": 373, "LDA": 258}, "polarisation_gained_in_each_field_uC_per_cm2": {"r²SCAN+rVV10": [26.91, 26.91], "PBEsol": [32.92, 32.92], "LDA": [22.77, 22.77]}, "energy_stored_in_each_field_J_per_cm3": {"r²SCAN+rVV10": [11.64, 11.64], "PBEsol": [22.51, 22.51], "LDA": [9.89, 9.89]}}, "soft_mode_along_a_b_c_per_cm": {"r²SCAN+rVV10": [110, 115, 106], "PBEsol": [133, 140, 161], "LDA": [110, 116, 65]}, "its_share_of_the_ions'_permittivity": {"r²SCAN+rVV10": [0.99, 0.98, 1.0], "PBEsol": [0.97, 0.97, 0.99], "LDA": [0.98, 0.98, 1.0]}, "the_cell's_lowest_and_highest_optical_vibration_per_cm": {"PBEsol": [54, 805]}, "gap_eV": {"r²SCAN+rVV10": 2.25, "PBEsol": 1.96, "LDA": 1.83, "HSE06": 3.44, "dielectric-dependent hybrid": 3.02}, "dielectric-dependent_hybrid's_share_of_exact_exchange": 0.126, "space_group": {"r²SCAN+rVV10": "Pnn2, with a polar distortion", "PBEsol": "Pnn2, with a polar distortion", "LDA": "Pnn2, with a polar distortion"}, "a_b_c_A": {"r²SCAN+rVV10": [4.563, 4.525, 3.028], "PBEsol": [4.582, 4.53, 3.016], "LDA": [4.526, 4.491, 2.998]}, "angles_deg": {"r²SCAN+rVV10": [90.0, 90.0, 90.0], "PBEsol": [90.0, 90.0, 90.0], "LDA": [90.0, 90.0, 90.0]}, "volume_per_formula_unit_A3": {"r²SCAN+rVV10": 31.26, "PBEsol": 31.3, "LDA": 30.47}, "mean_polar_shift_of_Ti_along_a_b_c_A": {"r²SCAN+rVV10": [0.0, 0.0, 0.072], "PBEsol": [0.0, 0.0, 0.114], "LDA": [0.0, 0.0, 0.043]}, "polarisation_of_the_ions'_shifts_by_formal_charges_uC_per_cm2": {"r²SCAN+rVV10": 14.7, "PBEsol": 23.3, "LDA": 9.0}, "as_a_film": {"normal_along_a_b_c": [1.0, 0.0, 0.0], "electrode's_a_c_A": {"r²SCAN+rVV10": [4.466, 3.106], "PBEsol": [4.466, 3.094], "LDA": [4.43, 3.077]}, "strain_of_a_c_that_sets_the_plane_percent": {"r²SCAN+rVV10": [-1.29, 2.63], "PBEsol": [-1.38, 2.63], "LDA": [-1.33, 2.71]}, "mean_stress_in_the_plane_GPa": {"r²SCAN+rVV10": 4.1, "PBEsol": 3.2, "LDA": 4.5}, "energy_over_the_stress-free_cell_meV_per_formula_unit": {"r²SCAN+rVV10": 25.6, "PBEsol": 22.1, "LDA": 26.8}}, "what_explains_them_in_r²SCAN+rVV10": {"by_element": {"Ti": {"mean_bond_A": 1.958, "shortest_bond_A": 1.913, "coordination": 5.9, "largest_shift_A": 0.07, "mean_PBEsol_born_charge_along_a_b_c_e": [6.44, 6.36, 7.39]}, "O": {"largest_shift_A": 0.01, "mean_PBEsol_born_charge_along_a_b_c_e": [-3.22, -3.18, -3.69]}}, "framework's_bonds": {"ideal": 48, "lost": 0, "new": 0}, "valence_edge": {"over_the_mean_potential_at_the_oxygen_cores_eV": 122.8, "elements'_shares": {"O": 0.99}}, "conduction_edge": {"over_the_mean_potential_at_the_oxygen_cores_eV": 125.06, "elements'_shares": {"Ti": 0.96}}}, "changes": {"from": "rutile TiO₂, as a (100) film at 0% biaxial strain", "1000 over the static permittivity normal to the film": {"r²SCAN+rVV10": -0.2, "PBEsol": 2.1, "LDA": -1.7, "methods_agree_on_the_sign": "no"}, "1000 over the mean static permittivity": {"r²SCAN+rVV10": 0.1, "PBEsol": 4.0, "LDA": -2.3, "methods_agree_on_the_sign": "no"}, "the permittivity between fields of ±1 MV/cm normal to the film": {"r²SCAN+rVV10": 94.0, "PBEsol": 109.0, "LDA": 82.0, "methods_agree_on_the_sign": "yes"}, "the gap, in eV": {"r²SCAN+rVV10": 0.04, "PBEsol": 0.09, "LDA": -0.01, "HSE06": 0.04, "dielectric-dependent hybrid": 0.02, "methods_agree_on_the_sign": "too close to tell"}}, "r²SCAN+rVV10_structure": {"cell_A": [[4.563, 4.525, 0.0], [4.563, -4.525, 0.0], [-4.563, 0.0, -6.057]], "fractional_positions": {"Ti": "0.3711 0.8711 0.7421; 0.1211 0.6211 0.2421; 0.8711 0.3711 0.7421; 0.2461 0.2461 0.4921; 0.6211 0.1211 0.2421; 0.9961 0.9961 0.9921; 0.7461 0.7461 0.4921; 0.4961 0.4961 0.9921", "O": "0.3787 0.1813 0.7539; 0.3752 0.5726 0.7539; 0.0563 0.7537 0.5039; 0.4476 0.7502 0.5039; 0.1252 0.3226 0.2539; 0.1287 0.9313 0.2539; 0.1976 0.5002 0.0039; 0.8752 0.0726 0.7539; 0.8787 0.6813 0.7539; 0.5563 0.2537 0.5039; 0.9476 0.2502 0.5039; 0.6287 0.4313 0.2539; 0.3063 0.0037 0.0039; 0.6976 0.0002 0.0039; 0.6252 0.8226 0.2539; 0.8063 0.5037 0.0039"}}, "notes_on_the_results": {"doubts": ["The functionals differ more than twofold on the polarisation of its ions' shifts, so their static permittivities are for different states.", "In PBEsol a field of 1 MV/cm polarises it over 50% more than its static permittivity would, so it's probably driven into or near another form, and may not come back.", "In r²SCAN+rVV10, PBEsol and the LDA the cell is polar, so its permittivity may be a frozen ferroelectric's, and far from that at room temperature."]}, "run_times": ["a search with the learned potential PET-MAD, 3 runs (12 to 24 atoms): 31 to 63 s each on 16 vCPUs (AMD EPYC, Intel Xeon).", "PBEsol relaxation in VASP, 12 runs (12 to 24 atoms): 167 to 1,225 s each on 16 vCPUs (AMD EPYC, Intel Xeon).", "PBEsol forces on displaced atoms in VASP, 10 runs (24 atoms): 512 to 931 s each on 16 vCPUs (AMD EPYC, Intel Xeon).", "r²SCAN+rVV10 relaxation in VASP, 7 runs (12 to 24 atoms): 988 to 1,492 s each on 16 vCPUs (AMD EPYC, Intel Xeon).", "PBEsol permittivity and Born charges by perturbation theory in VASP, 3 runs (24 atoms): 1,160 to 1,226 s each on 16 vCPUs (AMD EPYC).", "r²SCAN+rVV10 forces on displaced atoms in VASP, 5 runs (24 atoms): 685 to 1,643 s each on 16 vCPUs (AMD EPYC, Intel Xeon).", "r²SCAN+rVV10 relaxation under constant forces in VASP, 2 runs (24 atoms): 1,317 to 1,719 s each on 16 vCPUs (AMD EPYC).", "r²SCAN+rVV10 levels on a fine mesh in VASP (24 atoms): 797 s on 16 vCPUs (AMD EPYC).", "PBEsol relaxation under constant forces in VASP (24 atoms): 1,151 s on 16 vCPUs (AMD EPYC).", "PBEsol levels on a fine mesh in VASP, 3 runs (24 atoms): 153 to 381 s each on 16 vCPUs (AMD EPYC, Intel Xeon).", "LDA relaxation in VASP, 4 runs (12 to 24 atoms): 507 to 924 s each on 16 vCPUs (AMD EPYC, Intel Xeon).", "LDA forces on displaced atoms in VASP, 3 runs (24 atoms): 286 to 690 s each on 16 vCPUs (AMD EPYC, Intel Xeon).", "LDA permittivity and Born charges by perturbation theory in VASP (24 atoms): 963 s on 16 vCPUs (AMD EPYC).", "LDA relaxation under constant forces in VASP (24 atoms): 699 s on 16 vCPUs (AMD EPYC).", "LDA levels on a fine mesh in VASP (24 atoms): 218 s on 16 vCPUs (AMD EPYC).", "HSE06 single point in VASP, 2 runs (24 atoms): 667 to 764 s each on 32 vCPUs (AMD EPYC, Intel Xeon).", "dielectric-dependent hybrid single point in VASP (24 atoms): 478 s on 32 vCPUs (AMD EPYC)."]}